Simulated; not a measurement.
{"formula": "SrCaIn2Br6", "space_group": "R3", "property": "band gap", "method": {"name": "HSE06, without phonons or spin–orbit coupling, but for the values that name the coupling", "program": "dft"}, "notes": ["HSE06's band edges were sought on its k-mesh, at points where the ground state's bands lie at or near their edges, and where its own levels pointed to a narrower gap. So a place that symmetry doesn't fix is usually taken from those bands, and is only rough.", "Coordinates of k are in the reciprocal axes of the conventional cell."], "structure": {"cell": {"a": 8.011, "c": 19.342}, "sites": [["Sr", "3a", 0, 0, 0], ["Ca", "3a", 0, 0, 0.498], ["In", "3a", 0, 0, 0.28], ["In", "3a", 0, 0, 0.7812], ["Br", "9b", 0.0743, 0.3427, 0.5694], ["Br", "9b", 0.0798, 0.7153, 0.0708]], "relaxed_in": "r²SCAN+rVV10", "starting_structure": "a calculated one from the Alexandria database"}, "values": {"band_gap_eV": 4.2, "gap_type": "indirect", "valence_top_at": "near k = (0, 0, 1)", "conduction_bottom_at": "zone-boundary point k = (0, 0.5, 1)", "least_direct_gap_eV": 4.3, "least_direct_gap_at": "zone-boundary point k = (0, 0, 1.5)", "band_gap_with_spin_orbit_eV": 4.16}, "ground_state": {"method": "r²SCAN+rVV10", "program": "dft", "energy_above_hull_meV_per_atom": 55, "band_gap_eV": 3.7, "magnetic_order": "none"}, "notes_on_the_results": {"notes": ["The gap with spin–orbit coupling is HSE06's, less the 0.04 eV that the coupling takes from the gap in r²SCAN on this structure."], "on_the_method": {"known_error": "In our tests on ten ionic halides to which it gave 4 to 6 eV, HSE06 was 1.1 to 2.6 eV narrower than the measured band gap."}}, "run_times": {"this_property": ["HSE06 single point with band energies (10 atoms, 16 k-points, bands at 4 k-points): 25 s on 16 vCPUs (Intel Xeon).", "r²SCAN single point, 2 runs (10 atoms): 9 s (3×3×3 k-mesh) and 18 s (5×5×5 k-mesh) on 4 vCPUs (Intel Xeon).", "r²SCAN single point with band energies, 2 runs (10 atoms, 3×3×3 k-mesh): 19 s (bands at 32 k-points) and 25 s (bands at 48 k-points) on 4 vCPUs (Intel Xeon).", "r²SCAN+SOC single point with band energies (10 atoms, 3×3×3 k-mesh, with a search for the band edges over many further k-points): 57 s on 16 vCPUs (Intel Xeon).", "Together these used 27 vCPU-minutes.", "Of these, the runs added for a study of the band edges with spin–orbit coupling (methods run: r²SCAN, r²SCAN+SOC) used 20 vCPU-minutes.", "A calculation may also rest on runs that weren't added for it."]}}